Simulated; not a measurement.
{"formula": "RuMo2Se4", "space_group": "P-1", "property": "Bader charges", "method": {"name": "r²SCAN, with Bader's analysis of the density", "program": "our DFT code", "known_error": "In our tests on over 100 crystals, our DFT code's and VASP's mean charges of an element differed by 0.01 e in the median, and by about 0.3 e at most, in perchlorates, where our DFT code's match a calculation with all the electrons."}, "notes": ["Sites are numbered by element in the order of the structure's list, and are given only where an element's atoms differ by 0.05 e or more.", "A Bader charge is not an oxidation state: in a salt it's usually smaller, and in an alloy it also counts how the atoms share the space.", "Our own script averages the atoms' charges, and gives any maximum of the density on a bond between two like atoms of a non-metal or metalloid to those atoms."], "values": {"mean_charges_e": {"Ru": 0.2, "Mo": 1.01, "Se": -0.56}, "charges_of_unlike_sites_e": {"Se1": -0.61, "Se2": -0.52, "Se3": -0.61, "Se4": -0.53, "Se5": -0.47, "Se6": -0.5, "Se7": -0.61, "Se8": -0.6}, "mean_basin_volumes_Å3": {"Ru": 14.7, "Mo": 13.5, "Se": 27.6}}, "structure": {"cell": {"a": 6.708, "b": 9.285, "c": 9.807, "alpha": 90.03, "beta": 90.82, "gamma": 95.23}, "sites": [["Ru", "2i", 0.0503, 0.3204, 0.4107], ["Ru", "2i", 0.0896, 0.1063, 0.8383], ["Mo", "2i", 0.0416, 0.827, 0.915], ["Mo", "2i", 0.0833, 0.6058, 0.3478], ["Mo", "2i", 0.263, 0.5214, 0.5671], ["Mo", "2i", 0.2631, 0.0191, 0.0675], ["Se", "2i", 0.1214, 0.5817, 0.7979], ["Se", "2i", 0.1286, 0.0712, 0.3023], ["Se", "2i", 0.2144, 0.7532, 0.1326], ["Se", "2i", 0.2335, 0.2496, 0.6208], ["Se", "2i", 0.2767, 0.7848, 0.5049], ["Se", "2i", 0.2871, 0.2804, 0.9907], ["Se", "2i", 0.3688, 0.4466, 0.3232], ["Se", "2i", 0.3694, 0.9479, 0.8232]], "relaxed_in": "r²SCAN", "starting_structure": "a calculated one from the Alexandria database"}, "ground_state": {"method": "r²SCAN", "program": "our DFT code", "energy_above_hull_meV_per_atom": 0, "magnetic_order": "none"}, "notes_on_the_results": {"notes": ["The remaining notes are on the crystal's structure and ground state.", "At its size, the gap in r²SCAN is typically 20 to 40% too narrow, by our tests, and can be under half the real one."]}, "run_times": {"this_property": ["Our DFT code, r²SCAN single point with Bader charges (28 atoms, 64 k-points): 78 s on 16 vCPUs (Intel Xeon)."]}}